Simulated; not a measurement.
{"formula": "MgNbMoO6", "space_group": "P4_2nm", "property": "relaxed structure and formation energy", "method": {"name": "r²SCAN+U (U = 2.7 eV on Mo)", "program": "dft", "known_error": "On oxides and halides with a U in our tests, it missed measured formation enthalpies by 0.03 eV per atom and volumes by 1% on average. Its competing phases and elements may have used one too. Put on one zero, their energies agreed within 0.13 meV per atom in nine of ten, but about one magnetic run in fifty ended in another state."}, "notes": ["A learned potential took the relaxation's first steps, and DFT finished it. No distortion of lower symmetry was looked for, except any that an order of spins or orbitals brings, so the crystal may be unstable against one.", "The hull is built from a list of measured and predicted phases of these elements, in the same method. Most of those were relaxed by a learned potential and then loosely by DFT, which in a few left the potential's cell as it was.", "The energies of the metals with a U, and of O₂, F₂ and Cl₂, each have a shift that is fitted to measured formation enthalpies.", "A label such as O1 counts that element's sites, in the structure's order.", "The formation energy is relative to hcp Mg, bcc Nb, Mo's fitted energy and O₂'s fitted energy.", "Our list of phases has no other structure of this formula, so none was compared.", "The gap in r²SCAN+U may be too narrow, but a U on Mo or W can also open a gap in a crystal that is really a metal.", "r²SCAN+U can choose the wrong magnetic order, or give one to a crystal that really has none.", "A U can give moments to a compound with one d electron that really has none, as it does the metal SrVO₃, and VO₂, whose ions really pair."], "caution": "Some of these results are doubtful; see the notes after them.", "structure": {"cell": {"a": 4.653, "c": 9.337}, "sites": [["Mg", "2a", 0, 0, 0], ["Nb", "2a", 0, 0, 0.3415], ["Mo", "2a", 0, 0, 0.6679], ["O", "4c", 0.1928, 0.1928, 0.4974], ["O", "4c", 0.2035, 0.2035, 0.8252], ["O", "4c", 0.2116, 0.2116, 0.1734]], "relaxed_in": "r²SCAN+U (U = 2.7 eV on Mo)", "before_relaxation": {"source": "a calculated one from the Alexandria database", "space_group": "P4_2nm", "cell": {"a": 4.8, "c": 9.235}, "sites": [["Mg", "2a", 0, 0, 0], ["Nb", "2a", 0, 0, 0.3288], ["Mo", "2a", 0, 0, 0.6682], ["O", "4c", 0.1877, 0.1877, 0.5036], ["O", "4c", 0.1968, 0.1968, 0.8258], ["O", "4c", 0.1994, 0.1994, 0.177]]}}, "values": {"formation_energy_eV_per_atom": -2.632, "energy_above_hull_meV_per_atom": 55, "band_gap_eV": 1.4, "gap_is_direct": false, "least_direct_gap_eV": 1.62, "density_g_per_cm3": 5.08, "volume_Å3_per_atom": 11.23, "magnetic_order": "ferromagnetic", "kind_of_order_is_decided_in_this_method": false, "net_moment_μB_per_formula_unit": 1.0, "dimensions_of_bonding": 3, "is_polar": true, "nearest_neighbours_Å": {"Mo–O": 1.9, "Nb–O": 1.93, "Mg–O": 2.02}, "neighbours": {"Mg": "6 O (2 at 2.02, 2 at 2.11 and 2 at 2.14 Å) [MgO₆ octahedron, angles 79 to 100°]", "Nb": "6 O (2 at 1.93, 2 at 1.96 and 2 at 2.10 Å) [NbO₆ octahedron, angles 82 to 97°]", "Mo": "6 O (2 at 1.90, 2 at 1.99 and 2 at 2.04 Å) [MoO₆ octahedron, angles 77 to 99°]", "O1": "1 Nb at 1.93 Å, 1 Mg at 2.02 Å and 1 Mo at 2.04 Å", "O2": "1 Nb at 1.96 Å, 1 Mo at 1.99 Å and 1 Mg at 2.11 Å", "O3": "1 Mo at 1.90 Å, 1 Nb at 2.10 Å and 1 Mg at 2.14 Å"}, "shortest_distances_of_other_pairs_Å": {"Nb–Mo": 3.05, "Mg–Mo": 3.1, "Mg–Nb": 3.19}, "lowest_mixture_of_other_formulas": [{"formula": "MgNb2O6", "space_group": "Pbcn", "share_of_atoms": 0.5, "formation_energy_eV_per_atom": -3.091, "structure_is_from": "the Materials Project"}, {"formula": "MgMoO4", "space_group": "C2/m", "share_of_atoms": 0.333, "formation_energy_eV_per_atom": -2.399, "structure_is_from": "the Materials Project"}, {"formula": "MoO2", "space_group": "P4_2/mnm", "share_of_atoms": 0.167, "formation_energy_eV_per_atom": -2.052, "structure_is_from": "the Materials Project"}], "energy_above_that_mixture_meV_per_atom": 55}, "notes_on_the_results": {"notes": ["Through its 6 O, Mg shares edges with 1 Nb and 1 Mo, and corners with 4 Nb and 4 Mo. Through its 6 O, Nb shares edges with 1 Mg and 1 Mo, and corners with 4 Mg and 4 Mo. Through its 6 O, Mo shares edges with 1 Mg and 1 Nb, and corners with 4 Mg and 4 Nb.", "The magnetic order is undecided, since the lowest states are too close to rank with confidence.", "The gap depends on the order: in r²SCAN+U and on the same k-points, another state, with opposed spins and no net moment, has a gap that is 0.22 eV wider.", "Occupations of the d shells' natural orbitals, out of 1 for each spin, with U = 2.7 eV on Mo: Mo, majority 0.98, 0.41, 0.37, 0.36, 0.32 and minority 0.38, 0.36, 0.29, 0.27, 0.17.", "The electrons with a U may settle in several states, and this is the lowest that a search found in this cell.", "The band gap is indirect, from A to a point near k = (0.29, 0, 0). Both edges of the gap belong to the majority spin. The least direct gap within one spin lies at a point near k = (0.31, 0.05, 0). Here k is in the reciprocal axes of the conventional cell."]}, "run_times": {"relaxation_and_ground_state": ["The learned potential PET-MAD, first guess at the structure, which DFT may not use (18 atoms): 14 s on 4 vCPUs (AMD EPYC).", "r²SCAN+U single point, 12 runs: from 11 s (18 atoms, 75 k-points, light settings) to 52 s (18 atoms, 192 k-points, spin-polarised) on 4 vCPUs (AMD EPYC), summing to 5.5 min.", "r²SCAN+U single point, 6 runs (spin-polarised): from 18 s (36 atoms, 32 k-points, light settings) to 45 s (36 atoms, 98 k-points) on 16 vCPUs (AMD EPYC), summing to 2.9 min.", "r²SCAN+U search for the lowest filling of the orbitals, 2 runs (18 atoms, spin-polarised, light settings): 10 s (16 k-points) and 4.0 min (18 k-points) on 4 vCPUs (AMD EPYC).", "r²SCAN+U relaxation (18 atoms, 100 k-points, spin-polarised, 8 steps): 29 s on 16 vCPUs (AMD EPYC).", "r²SCAN+U single point with band energies, 3 runs (18 atoms, 196 k-points, spin-polarised): from 16 s (bands at 7 k-points) to 23 s (bands at 60 k-points) on 16 vCPUs (AMD EPYC), summing to 56 s.", "Together these used 1.8 vCPU-hours."]}}